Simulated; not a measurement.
{"material": "amorphous La₀.₉Mg₀.₁O₁.₄₅ on 4H-SiC", "family": "amorphous insulators on GaN and silicon carbide", "design": {"channel": "4H-SiC", "host": "La", "guest": "Mg", "share": 0.1, "nitrogen": 0}, "what": "one periodic stack of partly crystallised La₀.₉Mg₀.₁O₁.₄₅ and 4H-SiC(0001), with two interfaces", "formula": "La32Mg4C120H24O64Si120", "method": "Quenched from the melt with the learned potential PET-MAD, and partly relaxed in r²SCAN with the channel's inner planes held. The barriers use this stack's line-up, HSE06 edges for the channel, and dielectric-dependent PBE0 edges for the vibrating glass. The channel is two mirrored halves, whose backs are capped with hydrogen and face each other across a gap.", "check_against_measurements": {"summary": "Barriers for holes were compared with 18 photoemission values from three groups, mostly of simple oxides on GaN. A change of insulator within one group's values was 0.63 eV off, against 1.03 eV for predicting no change, but among the metal oxides alone it was hardly better than predicting no change. Barriers for electrons failed the same check (1.6 eV off, no better than no change), and oxynitrides, the interface's own dipole and the other properties are unchecked.", "properties": {"barrier for holes": {"bar": "missed, with an error in a change of 0.63 eV, where 0.5 was allowed and predicting no change gives 1.03", "least_change_taken_as_resolved": "0.65 eV"}}, "failed": {"barrier for electrons": "an error in a change of 1.63 eV, against a bar of 0.50 and 1.60 for predicting no change"}}, "known_limit": "Against 12 measured cases on GaN and SiC, ten of this method's conduction edges were within about 0.8 eV, as often high as low. MgO's was about 3 eV too low, and that of an oxide of Al and Ti 1.5 eV too high. So a change in the barrier for electrons between insulators was no better than predicting none.", "caveats": ["By our own rule, a cell is partly crystallised if its cations' strongest Bragg peak is over half a perfect crystal's. Glassy ones have 0.15 to 0.4 of it, and some lie between.", "The hybrid's gaps of these glasses can miss those of real films by about 2 eV either way. Silica's is 9.9 eV against a measured 8.9 (Afanas'ev and Stesmans, 2000), and MgO's barriers on GaN are 2.3 eV for holes and 0.1 for electrons, against a measured 1.2 and 2.8 (Supardan and colleagues, 2019)."], "caution": "Some of these results are doubtful; see the notes after them.", "quench_ps": 13.8, "partly_crystallised": true, "strongest_bragg_peak_of_the_cations": 0.524, "barriers_ev": {"electrons": 0.429, "holes": 1.593}, "r2scan_gap_at_one_k_point_ev": 1.593, "largest_force_left_ev_angstrom": 0.074, "structure_from_learned_potential": {"lattice_angstrom": [[9.228, 5.328, 0.0], [-9.228, 5.328, 0.0], [0.0, 0.0, 46.11]], "sites_fractional": [["Si", 0.999, 0.5059, 0.5947], ["Si", 0.172, 0.8355, 0.5941], ["Si", 0.0022, 0.0024, 0.5974], ["Si", 0.1685, 0.3358, 0.5951], ["Si", 0.3331, 0.6666, 0.5967], ["Si", 0.34, 0.167, 0.5948], ["Si", 0.4961, 0.4975, 0.5939], ["Si", 0.6675, 0.8359, 0.5963], ["Si", 0.5051, 0.0052, 0.5938], ["Si", 0.6673, 0.3358, 0.5892], ["Si", 0.8249, 0.6635, 0.5957], ["Si", 0.8362, 0.1768, 0.5956], ["C", 0.1684, 0.6679, 0.5809], ["C", 0.3366, 0.0015, 0.5801], ["C", 0.1693, 0.167, 0.5822], ["C", 0.3326, 0.5017, 0.5808], ["C", 0.5007, 0.8343, 0.5818], ["C", 0.4996, 0.3343, 0.5793], ["C", 0.6637, 0.6679, 0.5811], ["C", 0.8356, 0.0051, 0.5829], ["C", 0.6699, 0.1694, 0.5794], ["C", 0.8337, 0.5043, 0.5799], ["C", 0.9984, 0.8326, 0.5827], ["C", 0.0022, 0.3386, 0.5812], ["Si", 0.1674, 0.6667, 0.5401], ["Si", 0.3337, 0.0001, 0.5396], ["Si", 0.1668, 0.1663, 0.5406], ["Si", 0.333, 0.5007, 0.54], ["Si", 0.4999, 0.8329, 0.5405], ["Si", 0.4996, 0.3333, 0.5389], ["Si", 0.6662, 0.6674, 0.5402], ["Si", 0.8339, 0.0011, 0.5409], ["Si", 0.6674, 0.167, 0.539], ["Si", 0.8335, 0.501, 0.5392], ["Si", 0.9994, 0.8333, 0.5408], ["Si", 0.0005, 0.3343, 0.5402], ["C", 0.1667, 0.5, 0.5262], ["C", 0.3333, 0.8333, 0.5262], ["C", 0.1667, 1.0, 0.5262], ["C", 0.3333, 0.3333, 0.5262], ["C", 0.5, 0.6667, 0.5262], ["C", 0.5, 0.1667, 0.5262], ["C", 0.6667, 0.5, 0.5262], ["C", 0.8333, 0.8333, 0.5262], ["C", 0.6667, 1.0, 0.5262], ["C", 0.8333, 0.3333, 0.5262], ["C", 0.0, 0.6667, 0.5262], ["C", 0.0, 0.1667, 0.5262], ["Si", 0.1667, 0.5, 0.4851], ["Si", 0.3333, 0.8333, 0.4851], ["Si", 0.1667, 1.0, 0.4851], ["Si", 0.3333, 0.3333, 0.4851], ["Si", 0.5, 0.6667, 0.4851], ["Si", 0.5, 0.1667, 0.4851], ["Si", 0.6667, 0.5, 0.4851], ["Si", 0.8333, 0.8333, 0.4851], ["Si", 0.6667, 1.0, 0.4851], ["Si", 0.8333, 0.3333, 0.4851], ["Si", 0.0, 0.6667, 0.4851], ["Si", 0.0, 0.1667, 0.4851], ["C", 0.1667, 0.6667, 0.4714], ["C", 0.3333, 0.0, 0.4714], ["C", 0.1667, 0.1667, 0.4714], ["C", 0.3333, 0.5, 0.4714], ["C", 0.5, 0.8333, 0.4714], ["C", 0.5, 0.3333, 0.4714], ["C", 0.6667, 0.6667, 0.4714], ["C", 0.8333, 0.0, 0.4714], ["C", 0.6667, 0.1667, 0.4714], ["C", 0.8333, 0.5, 0.4714], ["C", 0.0, 0.8333, 0.4714], ["C", 0.0, 0.3333, 0.4714], ["Si", 0.1667, 0.6667, 0.4305], ["Si", 0.3333, 0.0, 0.4305], ["Si", 0.1667, 0.1667, 0.4305], ["Si", 0.3333, 0.5, 0.4305], ["Si", 0.5, 0.8333, 0.4305], ["Si", 0.5, 0.3333, 0.4305], ["Si", 0.6667, 0.6667, 0.4305], ["Si", 0.8333, 0.0, 0.4305], ["Si", 0.6667, 0.1667, 0.4305], ["Si", 0.8333, 0.5, 0.4305], ["Si", 0.0, 0.8333, 0.4305], ["Si", 0.0, 0.3333, 0.4305], ["C", 1.0, 0.5, 0.417], ["C", 0.1667, 0.8333, 0.417], ["C", 0.0, 0.0, 0.417], ["C", 0.1667, 0.3333, 0.417], ["C", 0.3333, 0.6667, 0.417], ["C", 0.3333, 0.1667, 0.417], ["C", 0.5, 0.5, 0.417], ["C", 0.6667, 0.8333, 0.417], ["C", 0.5, 1.0, 0.417], ["C", 0.6667, 0.3333, 0.417], ["C", 0.8333, 0.6667, 0.417], ["C", 0.8333, 0.1667, 0.417], ["Si", 1.0, 0.5, 0.3759], ["Si", 0.1667, 0.8333, 0.3759], ["Si", 0.0, 0.0, 0.3759], ["Si", 0.1667, 0.3333, 0.3759], ["Si", 0.3333, 0.6667, 0.3759], ["Si", 0.3333, 0.1667, 0.3759], ["Si", 0.5, 0.5, 0.3759], ["Si", 0.6667, 0.8333, 0.3759], ["Si", 0.5, 1.0, 0.3759], ["Si", 0.6667, 0.3333, 0.3759], ["Si", 0.8333, 0.6667, 0.3759], ["Si", 0.8333, 0.1667, 0.3759], ["C", 0.1667, 0.6667, 0.3622], ["C", 0.3333, 0.0, 0.3622], ["C", 0.1667, 0.1667, 0.3622], ["C", 0.3333, 0.5, 0.3622], ["C", 0.5, 0.8333, 0.3622], ["C", 0.5, 0.3333, 0.3622], ["C", 0.6667, 0.6667, 0.3622], ["C", 0.8333, 0.0, 0.3622], ["C", 0.6667, 0.1667, 0.3622], ["C", 0.8333, 0.5, 0.3622], ["C", 0.0, 0.8333, 0.3622], ["C", 0.0, 0.3333, 0.3622], ["H", 0.1667, 0.6667, 0.339], ["H", 0.3333, 0.0, 0.339], ["H", 0.1667, 0.1667, 0.339], ["H", 0.3333, 0.5, 0.339], ["H", 0.5, 0.8333, 0.339], ["H", 0.5, 0.3333, 0.339], ["H", 0.6667, 0.6667, 0.339], ["H", 0.8333, 0.0, 0.339], ["H", 0.6667, 0.1667, 0.339], ["H", 0.8333, 0.5, 0.339], ["H", 0.0, 0.8333, 0.339], ["H", 0.0, 0.3333, 0.339], ["Si", 0.996, 0.4996, 0.0003], ["Si", 0.1632, 0.8299, 0.9987], ["Si", 0.0003, 0.9992, 0.9998], ["Si", 0.1676, 0.3336, 0.0001], ["Si", 0.3327, 0.6663, 0.9978], ["Si", 0.3308, 0.1611, 0.9999], ["Si", 0.4995, 0.4979, 0.9984], ["Si", 0.6687, 0.8354, 0.9997], ["Si", 0.5019, 0.0011, 0.9987], ["Si", 0.6645, 0.3322, 0.0037], ["Si", 0.8332, 0.669, 0.9998], ["Si", 0.8342, 0.1682, 0.9996], ["C", 0.166, 0.6653, 0.013], ["C", 0.3327, 0.9965, 0.0131], ["C", 0.1668, 0.1661, 0.0137], ["C", 0.3347, 0.5007, 0.0127], ["C", 0.4994, 0.8332, 0.0127], ["C", 0.4957, 0.3312, 0.0138], ["C", 0.6648, 0.6653, 0.0131], ["C", 0.8347, 0.0019, 0.0137], ["C", 0.6674, 0.1658, 0.0139], ["C", 0.8316, 0.5018, 0.0145], ["C", 0.9997, 0.8333, 0.0136], ["C", 0.0003, 0.3342, 0.0137], ["Si", 0.1671, 0.6668, 0.0541], ["Si", 0.3331, 0.999, 0.0541], ["Si", 0.1665, 0.1664, 0.0545], ["Si", 0.3339, 0.5006, 0.054], ["Si", 0.4994, 0.8331, 0.0539], ["Si", 0.4993, 0.3332, 0.0547], ["Si", 0.666, 0.6663, 0.0542], ["Si", 0.8337, 0.0004, 0.0544], ["Si", 0.6667, 0.1663, 0.0548], ["Si", 0.8329, 0.5003, 0.0551], ["Si", 0.0, 0.8334, 0.0544], ["Si", 0.0002, 0.3334, 0.0545], ["C", 0.1667, 0.5, 0.0681], ["C", 0.3333, 0.8333, 0.0681], ["C", 0.1667, 1.0, 0.0681], ["C", 0.3333, 0.3333, 0.0681], ["C", 0.5, 0.6667, 0.0681], ["C", 0.5, 0.1667, 0.0681], ["C", 0.6667, 0.5, 0.0681], ["C", 0.8333, 0.8333, 0.0681], ["C", 0.6667, 1.0, 0.0681], ["C", 0.8333, 0.3333, 0.0681], ["C", 0.0, 0.6667, 0.0681], ["C", 0.0, 0.1667, 0.0681], ["Si", 0.1667, 0.5, 0.1092], ["Si", 0.3333, 0.8333, 0.1092], ["Si", 0.1667, 1.0, 0.1092], ["Si", 0.3333, 0.3333, 0.1092], ["Si", 0.5, 0.6667, 0.1092], ["Si", 0.5, 0.1667, 0.1092], ["Si", 0.6667, 0.5, 0.1092], ["Si", 0.8333, 0.8333, 0.1092], ["Si", 0.6667, 1.0, 0.1092], ["Si", 0.8333, 0.3333, 0.1092], ["Si", 0.0, 0.6667, 0.1092], ["Si", 0.0, 0.1667, 0.1092], ["C", 0.1667, 0.6667, 0.1229], ["C", 0.3333, 0.0, 0.1229], ["C", 0.1667, 0.1667, 0.1229], ["C", 0.3333, 0.5, 0.1229], ["C", 0.5, 0.8333, 0.1229], ["C", 0.5, 0.3333, 0.1229], ["C", 0.6667, 0.6667, 0.1229], ["C", 0.8333, 0.0, 0.1229], ["C", 0.6667, 0.1667, 0.1229], ["C", 0.8333, 0.5, 0.1229], ["C", 0.0, 0.8333, 0.1229], ["C", 0.0, 0.3333, 0.1229], ["Si", 0.1667, 0.6667, 0.1638], ["Si", 0.3333, 0.0, 0.1638], ["Si", 0.1667, 0.1667, 0.1638], ["Si", 0.3333, 0.5, 0.1638], ["Si", 0.5, 0.8333, 0.1638], ["Si", 0.5, 0.3333, 0.1638], ["Si", 0.6667, 0.6667, 0.1638], ["Si", 0.8333, 0.0, 0.1638], ["Si", 0.6667, 0.1667, 0.1638], ["Si", 0.8333, 0.5, 0.1638], ["Si", 0.0, 0.8333, 0.1638], ["Si", 0.0, 0.3333, 0.1638], ["C", 1.0, 0.5, 0.1774], ["C", 0.1667, 0.8333, 0.1774], ["C", 0.0, 0.0, 0.1774], ["C", 0.1667, 0.3333, 0.1774], ["C", 0.3333, 0.6667, 0.1774], ["C", 0.3333, 0.1667, 0.1774], ["C", 0.5, 0.5, 0.1774], ["C", 0.6667, 0.8333, 0.1774], ["C", 0.5, 1.0, 0.1774], ["C", 0.6667, 0.3333, 0.1774], ["C", 0.8333, 0.6667, 0.1774], ["C", 0.8333, 0.1667, 0.1774], ["Si", 1.0, 0.5, 0.2184], ["Si", 0.1667, 0.8333, 0.2184], ["Si", 0.0, 0.0, 0.2184], ["Si", 0.1667, 0.3333, 0.2184], ["Si", 0.3333, 0.6667, 0.2184], ["Si", 0.3333, 0.1667, 0.2184], ["Si", 0.5, 0.5, 0.2184], ["Si", 0.6667, 0.8333, 0.2184], ["Si", 0.5, 1.0, 0.2184], ["Si", 0.6667, 0.3333, 0.2184], ["Si", 0.8333, 0.6667, 0.2184], ["Si", 0.8333, 0.1667, 0.2184], ["C", 0.1667, 0.6667, 0.2321], ["C", 0.3333, 0.0, 0.2321], ["C", 0.1667, 0.1667, 0.2321], ["C", 0.3333, 0.5, 0.2321], ["C", 0.5, 0.8333, 0.2321], ["C", 0.5, 0.3333, 0.2321], ["C", 0.6667, 0.6667, 0.2321], ["C", 0.8333, 0.0, 0.2321], ["C", 0.6667, 0.1667, 0.2321], ["C", 0.8333, 0.5, 0.2321], ["C", 0.0, 0.8333, 0.2321], ["C", 0.0, 0.3333, 0.2321], ["H", 0.1667, 0.6667, 0.2553], ["H", 0.3333, 0.0, 0.2553], ["H", 0.1667, 0.1667, 0.2553], ["H", 0.3333, 0.5, 0.2553], ["H", 0.5, 0.8333, 0.2553], ["H", 0.5, 0.3333, 0.2553], ["H", 0.6667, 0.6667, 0.2553], ["H", 0.8333, 0.0, 0.2553], ["H", 0.6667, 0.1667, 0.2553], ["H", 0.8333, 0.5, 0.2553], ["H", 0.0, 0.8333, 0.2553], ["H", 0.0, 0.3333, 0.2553], ["O", 0.8566, 0.3674, 0.6924], ["O", 0.1098, 0.6435, 0.7575], ["La", 0.3387, 0.6931, 0.8647], ["La", 0.5394, 0.6468, 0.8017], ["O", 0.5528, 0.1701, 0.8077], ["La", 0.4271, 0.9288, 0.798], ["O", 0.1634, 0.3278, 0.9646], ["O", 0.4791, 0.8677, 0.905], ["O", 0.5172, 0.2183, 0.9127], ["O", 0.0848, 0.2521, 0.9111], ["O", 0.5891, 0.0943, 0.6842], ["Mg", 0.0246, 0.7229, 0.7871], ["O", 0.1956, 0.993, 0.6877], ["O", 0.8331, 0.2007, 0.6308], ["La", 0.577, 0.6292, 0.6648], ["O", 0.8377, 0.1738, 0.9641], ["O", 0.6707, 0.8349, 0.6319], ["O", 0.2764, 0.4408, 0.7056], ["O", 0.3219, 0.1657, 0.7461], ["O", 0.5228, 0.3818, 0.6846], ["La", 0.7314, 0.4446, 0.9395], ["La", 0.3311, 0.2982, 0.9289], ["O", 0.9753, 0.4952, 0.9656], ["La", 0.3363, 0.6656, 0.7274], ["La", 0.695, 0.1026, 0.9196], ["O", 0.8703, 0.3828, 0.9118], ["O", 0.418, 0.9281, 0.7442], ["O", 0.6794, 0.3714, 0.7438], ["La", 0.147, 0.2614, 0.8643], ["O", 0.8926, 0.2645, 0.7709], ["La", 0.9169, 0.4597, 0.864], ["O", 0.3304, 0.1557, 0.9647], ["O", 0.484, 0.4762, 0.6286], ["O", 0.5148, 0.015, 0.9637], ["O", 0.8026, 0.6475, 0.631], ["La", 0.1083, 0.4764, 0.795], ["La", 0.9011, 0.557, 0.7234], ["O", 0.6872, 0.912, 0.7995], ["O", 0.3351, 0.5132, 0.9026], ["O", 0.7282, 0.1541, 0.868], ["La", 0.0037, 0.8002, 0.6598], ["O", 0.7933, 0.0398, 0.7202], ["La", 0.1317, 0.8942, 0.855], ["La", 0.2473, 0.1795, 0.7932], ["O", 0.4989, 0.7714, 0.6898], ["O", 0.1668, 0.9977, 0.9014], ["La", 0.9249, 0.8405, 0.9233], ["Mg", 0.9901, 0.1549, 0.946], ["La", 0.783, 0.8316, 0.7414], ["Mg", 0.8779, 0.0881, 0.7914], ["Mg", 0.7003, 0.6185, 0.868], ["O", 0.8883, 0.8067, 0.8662], ["La", 0.208, 0.9321, 0.7341], ["La", 0.5407, 0.703, 0.9283], ["La", 0.7669, 0.9511, 0.8556], ["O", 0.7002, 0.6069, 0.9103], ["La", 0.6467, 0.2928, 0.6562], ["O", 0.0024, 0.0018, 0.9644], ["La", 0.4686, 0.4061, 0.735], ["O", 0.6773, 0.8402, 0.965], ["O", 0.9623, 0.5708, 0.8162], ["O", 0.3295, 0.66, 0.9623], ["O", 0.1491, 0.6844, 0.6939], ["O", 0.3669, 0.1723, 0.6296], ["O", 0.1691, 0.3369, 0.6303], ["O", 0.8333, 0.6668, 0.9646], ["O", 0.5262, 0.0269, 0.6286], ["O", 0.1267, 0.4495, 0.8471], ["La", 0.1224, 0.4973, 0.9294], ["O", 0.689, 0.4417, 0.8505], ["O", 0.9836, 0.1172, 0.8288], ["O", 0.1886, 0.8409, 0.6292], ["O", 0.2858, 0.1652, 0.8454], ["O", 0.0053, 0.0003, 0.6332], ["O", 0.5778, 0.6987, 0.8531], ["O", 0.1558, 0.8256, 0.9636], ["O", 0.8049, 0.9644, 0.9089], ["O", 0.3666, 0.9204, 0.8482], ["O", 0.4981, 0.4843, 0.9627], ["La", 0.0862, 0.4477, 0.6644], ["La", 0.7938, 0.0388, 0.6668], ["O", 0.3464, 0.6786, 0.8097], ["O", 0.5361, 0.6559, 0.7495], ["O", 0.1232, 0.6732, 0.8862], ["La", 0.2501, 0.2224, 0.6651], ["La", 0.6522, 0.1422, 0.7314], ["La", 0.7093, 0.4075, 0.7949], ["O", 0.8499, 0.6759, 0.7656], ["O", 0.1889, 0.919, 0.7947], ["O", 0.4993, 0.4147, 0.7895], ["O", 0.9986, 0.0428, 0.763], ["La", 0.0422, 0.2365, 0.7325], ["O", 0.2216, 0.3705, 0.7705], ["O", 0.0263, 0.1984, 0.6823], ["O", 0.331, 0.6648, 0.6322], ["La", 0.3766, 0.8727, 0.6634], ["La", 0.5203, 0.1859, 0.8593], ["La", 0.3268, 0.9493, 0.9297], ["O", 0.9845, 0.5159, 0.6296], ["O", 0.8274, 0.7226, 0.7]]}, "structure_after_r2scan": {"lattice_angstrom": [[9.228, 5.328, 0.0], [-9.228, 5.328, 0.0], [0.0, 0.0, 46.11]], "sites_fractional": [["Si", 0.0005, 0.5044, 0.5947], ["Si", 0.1727, 0.8341, 0.5937], ["Si", 0.0018, 0.0001, 0.5975], ["Si", 0.1692, 0.3341, 0.5951], ["Si", 0.3319, 0.6647, 0.5962], ["Si", 0.339, 0.1649, 0.5945], ["Si", 0.4966, 0.4989, 0.5939], ["Si", 0.6664, 0.8344, 0.5964], ["Si", 0.502, 0.0025, 0.5937], ["Si", 0.6669, 0.3353, 0.5839], ["Si", 0.8251, 0.664, 0.5957], ["Si", 0.8376, 0.1752, 0.5956], ["C", 0.1676, 0.6663, 0.5805], ["C", 0.336, 0.0007, 0.5796], ["C", 0.169, 0.1656, 0.5821], ["C", 0.3326, 0.5004, 0.5806], ["C", 0.5001, 0.8334, 0.5817], ["C", 0.4997, 0.3342, 0.5793], ["C", 0.6641, 0.6676, 0.581], ["C", 0.8351, 0.0037, 0.583], ["C", 0.6696, 0.1688, 0.5798], ["C", 0.8336, 0.5031, 0.5802], ["C", 0.9989, 0.8314, 0.5826], ["C", 0.0026, 0.3372, 0.5813], ["Si", 0.1674, 0.6662, 0.54], ["Si", 0.3331, 0.9994, 0.5395], ["Si", 0.1664, 0.1655, 0.5407], ["Si", 0.333, 0.5007, 0.5401], ["Si", 0.4993, 0.8323, 0.5406], ["Si", 0.4988, 0.3334, 0.5384], ["Si", 0.6661, 0.6677, 0.5402], ["Si", 0.8342, 0.0008, 0.5411], ["Si", 0.6672, 0.166, 0.5385], ["Si", 0.8344, 0.5017, 0.5387], ["Si", 0.9994, 0.8333, 0.5409], ["Si", 0.0012, 0.3341, 0.5403], ["C", 0.1667, 0.5, 0.5262], ["C", 0.3333, 0.8333, 0.5262], ["C", 0.1667, 1.0, 0.5262], ["C", 0.3333, 0.3333, 0.5262], ["C", 0.5, 0.6667, 0.5262], ["C", 0.5, 0.1667, 0.5262], ["C", 0.6667, 0.5, 0.5262], ["C", 0.8333, 0.8333, 0.5262], ["C", 0.6667, 1.0, 0.5262], ["C", 0.8333, 0.3333, 0.5262], ["C", 0.0, 0.6667, 0.5262], ["C", 0.0, 0.1667, 0.5262], ["Si", 0.1667, 0.5, 0.4851], ["Si", 0.3333, 0.8333, 0.4851], ["Si", 0.1667, 1.0, 0.4851], ["Si", 0.3333, 0.3333, 0.4851], ["Si", 0.5, 0.6667, 0.4851], ["Si", 0.5, 0.1667, 0.4851], ["Si", 0.6667, 0.5, 0.4851], ["Si", 0.8333, 0.8333, 0.4851], ["Si", 0.6667, 1.0, 0.4851], ["Si", 0.8333, 0.3333, 0.4851], ["Si", 0.0, 0.6667, 0.4851], ["Si", 0.0, 0.1667, 0.4851], ["C", 0.1667, 0.6667, 0.4714], ["C", 0.3333, 0.0, 0.4714], ["C", 0.1667, 0.1667, 0.4714], ["C", 0.3333, 0.5, 0.4714], ["C", 0.5, 0.8333, 0.4714], ["C", 0.5, 0.3333, 0.4714], ["C", 0.6667, 0.6667, 0.4714], ["C", 0.8333, 0.0, 0.4714], ["C", 0.6667, 0.1667, 0.4714], ["C", 0.8333, 0.5, 0.4714], ["C", 0.0, 0.8333, 0.4714], ["C", 0.0, 0.3333, 0.4714], ["Si", 0.1667, 0.6667, 0.4305], ["Si", 0.3333, 0.0, 0.4305], ["Si", 0.1667, 0.1667, 0.4305], ["Si", 0.3333, 0.5, 0.4305], ["Si", 0.5, 0.8333, 0.4305], ["Si", 0.5, 0.3333, 0.4305], ["Si", 0.6667, 0.6667, 0.4305], ["Si", 0.8333, 0.0, 0.4305], ["Si", 0.6667, 0.1667, 0.4305], ["Si", 0.8333, 0.5, 0.4305], ["Si", 0.0, 0.8333, 0.4305], ["Si", 0.0, 0.3333, 0.4305], ["C", 1.0, 0.5, 0.417], ["C", 0.1667, 0.8333, 0.417], ["C", 0.0, 0.0, 0.417], ["C", 0.1667, 0.3333, 0.417], ["C", 0.3333, 0.6667, 0.417], ["C", 0.3333, 0.1667, 0.417], ["C", 0.5, 0.5, 0.417], ["C", 0.6667, 0.8333, 0.417], ["C", 0.5, 1.0, 0.417], ["C", 0.6667, 0.3333, 0.417], ["C", 0.8333, 0.6667, 0.417], ["C", 0.8333, 0.1667, 0.417], ["Si", 1.0, 0.5, 0.3759], ["Si", 0.1667, 0.8333, 0.3759], ["Si", 0.0, 0.0, 0.3759], ["Si", 0.1667, 0.3333, 0.3759], ["Si", 0.3333, 0.6667, 0.3759], ["Si", 0.3333, 0.1667, 0.3759], ["Si", 0.5, 0.5, 0.3759], ["Si", 0.6667, 0.8333, 0.3759], ["Si", 0.5, 1.0, 0.3759], ["Si", 0.6667, 0.3333, 0.3759], ["Si", 0.8333, 0.6667, 0.3759], ["Si", 0.8333, 0.1667, 0.3759], ["C", 0.1667, 0.6667, 0.3622], ["C", 0.3333, 0.0, 0.3622], ["C", 0.1667, 0.1667, 0.3622], ["C", 0.3333, 0.5, 0.3622], ["C", 0.5, 0.8333, 0.3622], ["C", 0.5, 0.3333, 0.3622], ["C", 0.6667, 0.6667, 0.3622], ["C", 0.8333, 0.0, 0.3622], ["C", 0.6667, 0.1667, 0.3622], ["C", 0.8333, 0.5, 0.3622], ["C", 0.0, 0.8333, 0.3622], ["C", 0.0, 0.3333, 0.3622], ["H", 0.1667, 0.6667, 0.339], ["H", 0.3333, 0.0, 0.339], ["H", 0.1667, 0.1667, 0.339], ["H", 0.3333, 0.5, 0.339], ["H", 0.5, 0.8333, 0.339], ["H", 0.5, 0.3333, 0.339], ["H", 0.6667, 0.6667, 0.339], ["H", 0.8333, 0.0, 0.339], ["H", 0.6667, 0.1667, 0.339], ["H", 0.8333, 0.5, 0.339], ["H", 0.0, 0.8333, 0.339], ["H", 0.0, 0.3333, 0.339], ["Si", 0.9963, 0.4972, 0.0003], ["Si", 0.1618, 0.8284, 0.9985], ["Si", 0.999, 0.9974, 0.9999], ["Si", 0.1679, 0.3333, 0.0003], ["Si", 0.3316, 0.6654, 0.9977], ["Si", 0.3287, 0.1588, 0.9996], ["Si", 0.4994, 0.4989, 0.9984], ["Si", 0.6673, 0.8343, 0.9995], ["Si", 0.4995, 0.9992, 0.9985], ["Si", 0.6647, 0.3306, 0.0097], ["Si", 0.8318, 0.6692, 0.9996], ["Si", 0.8346, 0.1668, 0.9998], ["C", 0.1648, 0.664, 0.0129], ["C", 0.3315, 0.9955, 0.013], ["C", 0.1663, 0.1652, 0.0136], ["C", 0.3347, 0.5003, 0.0128], ["C", 0.4985, 0.8327, 0.0125], ["C", 0.4964, 0.3303, 0.0132], ["C", 0.6643, 0.6649, 0.0131], ["C", 0.8335, 0.0003, 0.0137], ["C", 0.6666, 0.1643, 0.0138], ["C", 0.8309, 0.5005, 0.0143], ["C", 0.9987, 0.8317, 0.0136], ["C", 0.0001, 0.3327, 0.0138], ["Si", 0.1672, 0.6664, 0.0539], ["Si", 0.3321, 0.998, 0.054], ["Si", 0.1661, 0.1657, 0.0543], ["Si", 0.334, 0.501, 0.0539], ["Si", 0.4987, 0.8326, 0.0537], ["Si", 0.4984, 0.333, 0.0554], ["Si", 0.6659, 0.6667, 0.054], ["Si", 0.8338, 0.0001, 0.0543], ["Si", 0.6667, 0.165, 0.0555], ["Si", 0.8337, 0.5011, 0.0557], ["Si", 0.9997, 0.8334, 0.0543], ["Si", 0.0008, 0.3331, 0.0544], ["C", 0.1667, 0.5, 0.0681], ["C", 0.3333, 0.8333, 0.0681], ["C", 0.1667, 1.0, 0.0681], ["C", 0.3333, 0.3333, 0.0681], ["C", 0.5, 0.6667, 0.0681], ["C", 0.5, 0.1667, 0.0681], ["C", 0.6667, 0.5, 0.0681], ["C", 0.8333, 0.8333, 0.0681], ["C", 0.6667, 1.0, 0.0681], ["C", 0.8333, 0.3333, 0.0681], ["C", 0.0, 0.6667, 0.0681], ["C", 0.0, 0.1667, 0.0681], ["Si", 0.1667, 0.5, 0.1092], ["Si", 0.3333, 0.8333, 0.1092], ["Si", 0.1667, 1.0, 0.1092], ["Si", 0.3333, 0.3333, 0.1092], ["Si", 0.5, 0.6667, 0.1092], ["Si", 0.5, 0.1667, 0.1092], ["Si", 0.6667, 0.5, 0.1092], ["Si", 0.8333, 0.8333, 0.1092], ["Si", 0.6667, 1.0, 0.1092], ["Si", 0.8333, 0.3333, 0.1092], ["Si", 0.0, 0.6667, 0.1092], ["Si", 0.0, 0.1667, 0.1092], ["C", 0.1667, 0.6667, 0.1229], ["C", 0.3333, 0.0, 0.1229], ["C", 0.1667, 0.1667, 0.1229], ["C", 0.3333, 0.5, 0.1229], ["C", 0.5, 0.8333, 0.1229], ["C", 0.5, 0.3333, 0.1229], ["C", 0.6667, 0.6667, 0.1229], ["C", 0.8333, 0.0, 0.1229], ["C", 0.6667, 0.1667, 0.1229], ["C", 0.8333, 0.5, 0.1229], ["C", 0.0, 0.8333, 0.1229], ["C", 0.0, 0.3333, 0.1229], ["Si", 0.1667, 0.6667, 0.1638], ["Si", 0.3333, 0.0, 0.1638], ["Si", 0.1667, 0.1667, 0.1638], ["Si", 0.3333, 0.5, 0.1638], ["Si", 0.5, 0.8333, 0.1638], ["Si", 0.5, 0.3333, 0.1638], ["Si", 0.6667, 0.6667, 0.1638], ["Si", 0.8333, 0.0, 0.1638], ["Si", 0.6667, 0.1667, 0.1638], ["Si", 0.8333, 0.5, 0.1638], ["Si", 0.0, 0.8333, 0.1638], ["Si", 0.0, 0.3333, 0.1638], ["C", 1.0, 0.5, 0.1774], ["C", 0.1667, 0.8333, 0.1774], ["C", 0.0, 0.0, 0.1774], ["C", 0.1667, 0.3333, 0.1774], ["C", 0.3333, 0.6667, 0.1774], ["C", 0.3333, 0.1667, 0.1774], ["C", 0.5, 0.5, 0.1774], ["C", 0.6667, 0.8333, 0.1774], ["C", 0.5, 1.0, 0.1774], ["C", 0.6667, 0.3333, 0.1774], ["C", 0.8333, 0.6667, 0.1774], ["C", 0.8333, 0.1667, 0.1774], ["Si", 1.0, 0.5, 0.2184], ["Si", 0.1667, 0.8333, 0.2184], ["Si", 0.0, 0.0, 0.2184], ["Si", 0.1667, 0.3333, 0.2184], ["Si", 0.3333, 0.6667, 0.2184], ["Si", 0.3333, 0.1667, 0.2184], ["Si", 0.5, 0.5, 0.2184], ["Si", 0.6667, 0.8333, 0.2184], ["Si", 0.5, 1.0, 0.2184], ["Si", 0.6667, 0.3333, 0.2184], ["Si", 0.8333, 0.6667, 0.2184], ["Si", 0.8333, 0.1667, 0.2184], ["C", 0.1667, 0.6667, 0.2321], ["C", 0.3333, 0.0, 0.2321], ["C", 0.1667, 0.1667, 0.2321], ["C", 0.3333, 0.5, 0.2321], ["C", 0.5, 0.8333, 0.2321], ["C", 0.5, 0.3333, 0.2321], ["C", 0.6667, 0.6667, 0.2321], ["C", 0.8333, 0.0, 0.2321], ["C", 0.6667, 0.1667, 0.2321], ["C", 0.8333, 0.5, 0.2321], ["C", 0.0, 0.8333, 0.2321], ["C", 0.0, 0.3333, 0.2321], ["H", 0.1667, 0.6667, 0.2553], ["H", 0.3333, 0.0, 0.2553], ["H", 0.1667, 0.1667, 0.2553], ["H", 0.3333, 0.5, 0.2553], ["H", 0.5, 0.8333, 0.2553], ["H", 0.5, 0.3333, 0.2553], ["H", 0.6667, 0.6667, 0.2553], ["H", 0.8333, 0.0, 0.2553], ["H", 0.6667, 0.1667, 0.2553], ["H", 0.8333, 0.5, 0.2553], ["H", 0.0, 0.8333, 0.2553], ["H", 0.0, 0.3333, 0.2553], ["O", 0.8568, 0.3595, 0.6916], ["O", 0.1068, 0.6349, 0.757], ["La", 0.3329, 0.6837, 0.8644], ["La", 0.5258, 0.627, 0.8013], ["O", 0.5567, 0.1603, 0.8078], ["La", 0.4257, 0.9196, 0.7974], ["O", 0.1647, 0.3288, 0.9647], ["O", 0.4741, 0.862, 0.905], ["O", 0.508, 0.2133, 0.912], ["O", 0.0686, 0.2459, 0.9113], ["O", 0.5953, 0.0862, 0.684], ["Mg", 0.0242, 0.7174, 0.7864], ["O", 0.2063, 0.9861, 0.6857], ["O", 0.8321, 0.1982, 0.6308], ["La", 0.5884, 0.6238, 0.6653], ["O", 0.8351, 0.1709, 0.9644], ["O", 0.6677, 0.8313, 0.632], ["O", 0.2838, 0.4366, 0.7045], ["O", 0.2825, 0.1615, 0.742], ["O", 0.5295, 0.3739, 0.6841], ["La", 0.7192, 0.4371, 0.9396], ["La", 0.3272, 0.2958, 0.9284], ["O", 0.9694, 0.4885, 0.9658], ["La", 0.3362, 0.6549, 0.7273], ["La", 0.6981, 0.0972, 0.9189], ["O", 0.8591, 0.3798, 0.9121], ["O", 0.421, 0.9278, 0.7436], ["O", 0.6754, 0.3565, 0.7436], ["La", 0.1325, 0.2453, 0.8649], ["O", 0.8913, 0.2545, 0.7699], ["La", 0.9126, 0.4538, 0.8642], ["O", 0.3313, 0.1567, 0.9645], ["O", 0.4856, 0.4764, 0.6286], ["O", 0.5157, 0.019, 0.9635], ["O", 0.8036, 0.6466, 0.6309], ["La", 0.1007, 0.4665, 0.7952], ["La", 0.8974, 0.5457, 0.7233], ["O", 0.6786, 0.8984, 0.7984], ["O", 0.3312, 0.5066, 0.9038], ["O", 0.7271, 0.1458, 0.8681], ["La", 0.0107, 0.7926, 0.6594], ["O", 0.8019, 0.0287, 0.7193], ["La", 0.1269, 0.8863, 0.8547], ["La", 0.2372, 0.167, 0.7932], ["O", 0.5017, 0.7592, 0.6899], ["O", 0.159, 0.9913, 0.9016], ["La", 0.9231, 0.8363, 0.9236], ["Mg", 0.992, 0.1571, 0.9477], ["La", 0.7809, 0.8212, 0.7427], ["Mg", 0.8695, 0.0778, 0.7913], ["Mg", 0.6962, 0.6084, 0.8676], ["O", 0.8844, 0.7969, 0.8651], ["La", 0.2094, 0.9256, 0.7325], ["La", 0.538, 0.7001, 0.9282], ["La", 0.7582, 0.9379, 0.8545], ["O", 0.6995, 0.5954, 0.91], ["La", 0.6477, 0.2759, 0.6562], ["O", 0.0001, 0.9994, 0.9645], ["La", 0.4684, 0.3958, 0.7346], ["O", 0.6749, 0.8375, 0.9647], ["O", 0.9632, 0.5694, 0.8167], ["O", 0.3276, 0.6589, 0.9621], ["O", 0.1513, 0.6778, 0.6928], ["O", 0.3717, 0.1743, 0.6289], ["O", 0.1695, 0.3327, 0.6302], ["O", 0.8303, 0.6617, 0.9645], ["O", 0.5249, 0.0268, 0.6282], ["O", 0.1217, 0.4402, 0.8477], ["La", 0.1182, 0.4954, 0.9295], ["O", 0.6842, 0.4328, 0.8494], ["O", 0.9773, 0.1081, 0.8282], ["O", 0.1941, 0.8401, 0.6286], ["O", 0.2789, 0.1565, 0.8452], ["O", 0.0028, 0.994, 0.6333], ["O", 0.5701, 0.6854, 0.8529], ["O", 0.1543, 0.8244, 0.9634], ["O", 0.7901, 0.944, 0.9074], ["O", 0.3609, 0.9116, 0.8478], ["O", 0.4984, 0.4816, 0.9627], ["La", 0.0866, 0.4425, 0.6641], ["La", 0.8047, 0.033, 0.6664], ["O", 0.3402, 0.6693, 0.8094], ["O", 0.5329, 0.6432, 0.7496], ["O", 0.119, 0.6651, 0.8873], ["La", 0.2585, 0.2216, 0.6652], ["La", 0.6636, 0.135, 0.7315], ["La", 0.7075, 0.3992, 0.7947], ["O", 0.8438, 0.6603, 0.7657], ["O", 0.1896, 0.9151, 0.7928], ["O", 0.4923, 0.3968, 0.7888], ["O", 0.9901, 0.0281, 0.7651], ["La", 0.054, 0.2211, 0.733], ["O", 0.2236, 0.3724, 0.7711], ["O", 0.0341, 0.1953, 0.6822], ["O", 0.3264, 0.6603, 0.6316], ["La", 0.3822, 0.8628, 0.6629], ["La", 0.5155, 0.1774, 0.8587], ["La", 0.3256, 0.9474, 0.9296], ["O", 0.9839, 0.514, 0.6295], ["O", 0.8345, 0.7195, 0.7003]]}, "definitions": "The barrier for holes is the channel's valence edge less the insulator's, and that for electrons is the insulator's conduction edge less the channel's. By our own rule, the glass's valence edge passes over one filled level for every 20 anions, which in oxides usually puts it 0.2 to 0.7 eV under the highest, and with nitrogen can put it further. Its conduction edge passes over up to as many empty levels that are spread over fewer than ten atoms.", "notes_on_the_results": {"caveats": ["Half or more of this design's stacks partly crystallised, so its mean barriers aren't those of a wholly amorphous insulator."]}, "run_times": ["r²SCAN and HSE06 on the channel's crystal (8 atoms): 8 s on 16 vCPUs (Intel Xeon).", "melt, quench and vibrations of the glass with PET-MAD, 6 runs (93 atoms): 1,306 to 1,490 s each on 4 vCPUs (AMD EPYC, Intel Xeon).", "r²SCAN relaxation of the glass in the DFT code, 6 runs (93 atoms): 139 to 777 s each on 16 vCPUs (AMD EPYC).", "levels of the glass in the DFT code, once with HSE06 and twice with dielectric-dependent PBE0, 6 runs (93 atoms): 249 to 1,548 s each on 16 vCPUs (AMD EPYC, Intel Xeon).", "melt and quench of the insulator on the channel with PET-MAD, 10 runs (268 atoms): 1,002 to 2,963 s each on 16 vCPUs (AMD EPYC).", "r²SCAN relaxation of the stack in the DFT code, 10 runs (364 atoms): 215 to 631 s each on 16 vCPUs (AMD EPYC, Intel Xeon)."]}